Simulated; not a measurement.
{"formula": "RbMnAuCl6", "space_group": "C2", "property": "refractive index and optical absorption", "method": {"name": "r²SCAN+U+rVV10 by independent particles, moved to HSE06's gap, without excitons, local fields, phonons or spin–orbit coupling", "program": "dft", "known_error": "We have no test on magnets, and in our tests on 54 other crystals with direct gaps over 1.2 eV, it missed the refractive index measured below the gap by 3% on average."}, "notes": ["In a magnet one shift for all transitions is crude, and those within an ion's own shell, which colour many such crystals, are missing. If p, d or f levels of Au form a band edge, spin–orbit coupling mixes them, which can brighten a weak or forbidden transition, though not one that parity forbids, and can shrink the spread between polarisations.", "The onsets share the error of HSE06's gap. We have no test on such magnets, and in our tests on 44 magnetic insulators of 3d metals HSE06 missed the measured gap by 0.7 eV on average.", "Coordinates of k are in the reciprocal axes of the conventional cell.", "The remaining notes are on the crystal's structure and ground state.", "In our tests on five chlorides and bromides, the gap in r²SCAN with a U was up to 1.5 eV too narrow.", "r²SCAN+U+rVV10 can choose the wrong magnetic order, or give one to a crystal that really has none."], "caution": "Some of these results are doubtful; see the notes after them.", "values": {"refractive_index_at_long_wavelengths": 1.88, "electronic_permittivity": 3.53, "refractive_index_at_589_nm": 2.11, "refractive_index_at_589_nm_by_polarisation": {"at 39° from a": 1.72, "at 47° from c": 2.09, "along b": 2.48}, "birefringence_at_long_wavelengths": 0.389, "birefringence_at_589_nm": 0.752, "abbe_number": null, "onset_of_direct_absorption_at_1_per_μm_eV": 2.07, "onset_above_band_gap_eV": 0.05, "onset_of_direct_absorption_at_10_per_μm_eV": 2.85, "direct_absorption_at_589_nm_per_μm": 3.1, "efficiency_of_an_ideal_solar_cell_0.5_μm_thick_by_direct_absorption_percent": 19.1}, "structure": {"cell": {"a": 7.033, "b": 10.341, "c": 7.378, "beta": 97.93}, "sites": [["Rb", "2a", 0, 0, 0], ["Mn", "2b", 0, 0.3365, 0.5], ["Au", "2b", 0, 0.7057, 0.5], ["Cl", "4c", 0.142, 0.5427, 0.6835], ["Cl", "4c", 0.1715, 0.2257, 0.7531], ["Cl", "4c", 0.1845, 0.8608, 0.6683]], "relaxed_in": "r²SCAN+U+rVV10 (U = 1.7 eV on Mn)", "starting_structure": "a calculated one from the Alexandria database"}, "ground_state": {"method": "r²SCAN+U+rVV10", "program": "dft", "energy_above_hull_meV_per_atom": 93, "magnetic_order": "ferromagnetic", "kind_of_order_is_decided_in_this_method": false}, "notes_on_the_results": {"notes": ["Every transition is moved up by 0.85 eV, which makes the least direct gap 2.07 eV, as in HSE06. The band gap in HSE06 is 2.02 eV, and without a phonon or the flip of a spin nothing is absorbed between the two.", "The transition across r²SCAN+U+rVV10's least direct gap, at the zone-boundary point k = (0.5, 0.5, 0), is weak: its Kane energy 2|p|²/m is 0.02 eV, as a mean over polarisations. No transition at that point up to 3.0 eV higher has a mean Kane energy of 1 eV.", "Some polarisation reaches 1 per μm at 2.07 eV, and at 2.26 eV all of them do, a spread of 0.19 eV. The first polarisation lies along b and the last at 22° from c, 90° apart.", "Up to 9 eV, the mean ε₂, smoothed by 0.1 eV, has 6 peaks, of which the lowest in energy and the most prominent are 3.7 at 3.0 eV, 2.4 at 4.2 eV, 3.2 at 5.8 eV and 2.8 at 8.4 eV.", "Light of 589 nm lies above the direct gap, so the index there is the real part of a complex one, which we haven't tested and which can change fast with the wavelength. The mean index rises by 0.0549 from 656 to 486 nm, for an Abbe number of 20.0, which doesn't count, since the crystal absorbs at or near those wavelengths.", "Sunlight (AM1.5G) offers 14.2 mA/cm² above the band gap of 2.02 eV, of which a film 500 nm thick on a mirror, with no reflection at its front, absorbs 12.1 by direct transitions. With only the radiative loss of a perfect absorber with that gap, a film's efficiency would be 19.1%.", "The remaining notes are on the crystal's structure and ground state.", "The magnetic order is undecided, since the lowest states are too close to rank with confidence."]}, "run_times": {"this_property": ["HSE06 single point with band energies (9 atoms, 24 k-points, bands at 5 k-points, spin-polarised): 20 s on 16 vCPUs (AMD EPYC).", "r²SCAN+U+rVV10 single point with independent-particle optics (9 atoms, 144 k-points, 72-point k-mesh for the optics, 98 bands, k·p interpolation between the k-points, spin-polarised): 50 s on 16 vCPUs (Intel Xeon).", "r²SCAN+U+rVV10 single point with independent-particle optics (9 atoms, 144 k-points, 1 k-point for the optics, 20 empty bands, spin-polarised): 41 s on 16 vCPUs (Intel Xeon).", "Together these used 30 vCPU-minutes."]}}